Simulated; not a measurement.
{"formula": "BaCuScS3", "space_group": "Cmcm", "property": "point defect", "of": {"defect": "Ba on Cu's site"}, "method": {"name": "HSE06 supercell at one k-point, with the atoms held where r²SCAN left them after a search in PBEsol, and corrected for its size", "program": "VASP 6.6.1, with our DFT code for the band gap and the permittivities, and pydefect 0.10.1 for the correction", "known_error": "This sort of defect wasn't checked systematically, but donors' levels deeper than 0.1 eV were 0.3 eV from measured ones on average, and anion vacancies' 0.5 eV."}, "notes": ["Charges from +1 to −1 were calculated, in a supercell of 60 atoms whose images lie 9.8 Å apart. There, at one mean-value k-point, away from Γ, VASP relaxed eight defect structures with PBEsol, and then, with r²SCAN, the best at each charge that the defect held. A relaxation stops, often at its first step in the second functional, once it is predicted to gain under 4 meV more in the first or 8 meV in the second, and that gain is counted. One that runs out of steps may have up to 50 meV left. The size correction (after Kumagai and Oba) uses a static permittivity of 13.6 to 19.8 by axis.", "Only the nearest neighbours are listed, so longer bonds may be left out.", "A shallow level's depth isn't the hybrid's own, since the model takes its mass and permittivity from the study in r²SCAN.", "The remaining notes are on the crystal's structure and ground state.", "r²SCAN puts Cu's and Ag's filled d levels too high, so such a compound's gap is typically 0.6 to 1.1 eV too narrow, and can close."], "caution": "Some of these results are doubtful; see the notes after them.", "values": {"host_band_gap_eV": 1.77, "stable_charges": [1, 0], "transition_levels": [{"charges": "+1/0", "above_valence_band_eV": 1.74, "below_conduction_band_eV": 0.03, "kind": "shallow donor"}]}, "structure": {"cell": {"a": 3.894, "b": 13.446, "c": 9.804}, "sites": [["Ba", "4c", 0, 0.256, 0.25], ["Cu", "4c", 0, 0.5329, 0.25], ["Sc", "4a", 0, 0, 0], ["S", "4c", 0, 0.9375, 0.25], ["S", "8f", 0, 0.3732, 0.5544]], "relaxed_in": "r²SCAN", "starting_structure": "a calculated one from the Materials Project"}, "ground_state": {"method": "r²SCAN", "program": "our DFT code", "energy_above_hull_meV_per_atom": 0, "magnetic_order": "none"}, "notes_on_the_results": {"notes": ["VASP then ran HSE06 on two of the defect's structures and on the perfect cell, with the atoms held. Those are the states that were stable in r²SCAN or might become so, and the hybrid hasn't tested any other charge. The valence-band top is the perfect cell's highest level, moved by r²SCAN's step from its k-point to the true top, and the gap of 1.8 eV is HSE06's by our DFT code.", "As the Fermi level rises through the gap, the defect's charge goes from +1 to 0. (+1/0) is shallow: no deeper state of its electron was found, and a hydrogen-like model with a calculated band mass of 0.7 free-electron masses binds it by roughly 0.032 eV. No negative state was found to be stable in the gap.", "Counting from the valence-band top, the study from r²SCAN's energies, in the same gap, has (+1/0) shallow, about 0.032 eV from the conduction-band bottom by a hydrogen-like model.", "At a charge of +1, it has 4 S at 2.73 to 2.76 Å, where Cu had 4 S at 2.30 to 2.33 Å.", "In HSE06 some of the charge is in a band at a charge of 0, so that state is left out.", "At a charge of −1 the extra electrons spread widely from each of the search's usual starting structures that settled in PBEsol, whose conduction band lies too low. So three distorted starting structures were relaxed again at a k-point where that band lies 0.35 eV higher. None gave a settled structure with those electrons localised in the gap. A DX centre isn't ruled out.", "These further numbers aren't settled. A state at a charge of 0 isn't counted, since some of the charge is in a band. If it is counted, then by HSE06's own states, at +1 and 0, (+1/0) lies 0.12 eV inside the conduction band. The energy of so spread an electron depends on the cell. At its one k-point, the perfect crystal's lowest empty level lies 0.35 eV above the conduction-band bottom, and the electron gains up to 0.10 eV by exchange with itself."]}, "run_times": {"this_property": ["Our DFT code, r²SCAN single point (12 atoms, 48 k-points): 8 s on 4 vCPUs (AMD EPYC).", "Our DFT code, HSE06 single point with band energies (12 atoms, 81 k-points, bands at 1 k-point): 2.0 min on 16 vCPUs (AMD EPYC).", "Our DFT code, r²SCAN single point with band energies (12 atoms, 96 k-points, bands at 4 k-points): 14 s on 4 vCPUs (AMD EPYC).", "Our DFT code, r²SCAN DFPT Γ-point phonons, permittivity and Born charges with their ground state (12 atoms, 96 k-points, further k-points of its own for the field's response): 51 s on 16 vCPUs (AMD EPYC).", "pydefect, finite-size charge corrections, 8 runs: 2 to 3 s each on 4 vCPUs, summing to 17 s.", "Its runs, timed or not, include those on the perfect crystal, and the semilocal search for the defect's structures."]}}